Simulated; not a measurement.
{"formula": "DyNiSb", "space_group": "F-43m", "property": "the gap in a hybrid that is tuned to an exact condition in this crystal", "method": {"name": "an optimally tuned hybrid, starting from the crystal as relaxed in r²SCAN", "program": "Our DFT code; Quantum ESPRESSO 7.5 and the patched development version 8.0dev_s227 for the tuning; Wannier90 4.0.3", "run_in": "an optimally tuned hybrid", "in_general": "It is a PBE-based variant of Wing et al.'s hybrid (arXiv:2012.03278). Exact exchange has a share 1/ε∞ at long range. At short range it is tuned until removing an electron from a valence Wannier function costs its level's depth. Elements beyond Ni bring spin–orbit coupling. On 16 simple solids' measured cells, ours missed measured gaps by 0.13 eV on average, 0.4 at worst, allowing for omitted zero-point motion. Quantum ESPRESSO gives the energies, Wannier90 the function, pydefect the images' term and our DFT code the bands. Our own scripts find the share and the function's level and spread, and take spin–orbit coupling and off-mesh edges from a simpler hybrid.", "caveats": ["With r²SCAN's permittivity in place of a hybrid's, this version's gaps lay 0.1 eV under the published method's on average in 16 solids, and 0.3 eV under at most.", "Our PAW files hold the 4f electrons of Dy in the core, as those of a trivalent ion, so its 4f moments and levels are left out unless a method treats that shell by name."]}, "notes": ["The crystal as relaxed in r²SCAN was calculated, with no atom moved, in a hybrid based on PBE whose share of exact exchange changes smoothly with the distance between electrons, from one value to another, and is half-way at 1.3 Å. That distance, set by a range parameter of 0.2 per bohr, is held fixed. Quantum ESPRESSO and Wannier90 tuned the share, and our DFT code gave the bands.", "The share at short range was tuned on a Wannier function of the topmost isolated valence bands (8 per formula unit). Of the functions nearest to Sb, which make up 73% of the levels near the valence top, it had the highest mean level in a first trial. Its centre is 0.39 Å from Sb, and its spread is 4.61 Å².", "The 4f electrons of Dy are held in the core, so this is the gap between the other bands, and any 4f level inside it is missed. The hybrid's stated error wasn't measured on such crystals."], "structure": {"cell": {"a": 6.309}, "sites": [["Dy", "4a", 0, 0, 0], ["Ni", "4c", 0.25, 0.25, 0.25], ["Sb", "4b", 0.5, 0.5, 0.5]], "relaxed_in": "r²SCAN", "starting_structure": "a measured one from the Crystallography Open Database"}, "values": {"band_gap_by_the_optimally_tuned_hybrid_in_eV": 0.48, "excess_of_the_least_direct_gap_over_the_band_gap_by_the_optimally_tuned_hybrid_in_eV": 0.99, "tuned_share_of_exact_exchange_at_short_range_in_%": 17.1, "spread_of_the_Wannier_function_that_it's_tuned_on_in_Å²": 4.61}, "notes_on_the_results": {"notes": ["At long range the share is 6.0%, the inverse of the electronic permittivity, which by perturbation theory in r²SCAN is 16.8.", "In exact theory, taking an electron out of the highest filled level costs just that level's depth. A solid's bands are too spread out to show whether a hybrid obeys this, so it is asked of the function. In a cell of 39 atoms, with 0.13 eV added for the hole's periodic images, taking the electron out cost 0.01 eV less than the depth at a share of 18%, and 0.05 eV less than the depth at a share of 22%. A straight line through those gives the tuned share, 17.1%. An error of a tenth in the images' term would move that by 1.2 points.", "Band gap in the tuned hybrid, without spin–orbit coupling: 0.48 eV, indirect, from Γ to X. The least direct gap is 1.48 eV, at a point near k = (0.17, 0.06, 0). Here k is in the reciprocal axes of the conventional cell.", "Our DFT code can't include spin–orbit coupling with that core, and with Sb present the coupling may narrow the gap by some tenths of an eV or more."]}, "run_times": {"this_calculation": ["Our DFT code, r²SCAN DFPT permittivity and Born charges with their ground state (3 atoms, 7×7×7 k-mesh, 10×10×10 non-uniform k-mesh for the field's response in a reduced basis): 78 s on 4 vCPUs (Intel Xeon).", "pydefect, image-charge correction: 2 s on 4 vCPUs (AMD EPYC).", "Our DFT code, PBE-based global hybrid single point (3 atoms, 6×6×6 k-mesh): 5 s on 16 vCPUs (AMD EPYC).", "Our DFT code, PBE-based global hybrid single point with band energies (3 atoms, 6×6×6 k-mesh, bands at 1 k-point): 14 s on 16 vCPUs (Intel Xeon).", "Our DFT code, range-separated hybrid single point (3 atoms, 6×6×6 k-mesh): 13 s on 16 vCPUs (Intel Xeon)."]}}